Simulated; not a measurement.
{"step": "SiI2N(CH3)2* → N(CH3)2* + SiI2*", "face": "C54-TiSi₂(131)", "about": "Part of a network of reactions for the thermal atomic layer deposition of TiSi2 on itself. The slab was cut from the crystal at rev-vdW-DF2's lattice (a = 4.805, b = 8.267, c = 8.541 Å), and is 7.5 Å thick, with its lowest 50% of atoms held and Si and Ti outermost. In rev-vdW-DF2 its surface energy is 10% above that of the lowest face that was tried, (111), at chemical potentials midway between those of the film's equilibria with its two neighbouring solids. In rev-vdW-DF2's tests of this slab with Cl, CO and an adatom, a finer k-mesh than the energies' moved an energy of adsorption by up to 0.01 eV (0.8%), a wider cell (where the site was the same) by 0.008 eV (0.5%), and more held layers by 0.01 eV (0.7%), where the percentages are of those energies' mean size. By rev-vdW-DF2's static energies this ending would take up more Si even at the film's Si-poor limit, so a lone fragment here binds to a face that would probably be partly covered. The film is taken to be this form of the crystal, though it may grow in another, or be amorphous.", "method": "Plane-wave PAW DFT in our DFT code. rev-vdW-DF2 made the structures and vibrations, from starts that learned potentials proposed, and r²SCAN+rVV10, optB88-vdW and RPBE are single points on those structures. optB88-vdW is close kin to rev-vdW-DF2, so their agreement shows little, and RPBE has no dispersion, so it binds large fragments too weakly. A star marks what is adsorbed. Each fragment is alone in its cell on a clean face, where a film that grows is crowded and rough. Energies are electronic, with no zero-point energy unless they say so. The slab is Ti24Si48, with its lowest 36 atoms held, in a cell of 1.11 nm² by 25 Å, with a dipole correction. Its k-mesh is 2×2 shifted for structures and 3×3 shifted for energies, which are extrapolated from a Gaussian smearing of 0.2 eV. Each energy had a search for lower electronic states. rev-vdW-DF2's also tested for a magnet, and the other methods have spin only where it found one. Wavenumbers are with the slab held still, so by the reduced mass the stretch of a bond to one of its atoms is too low, by up to about half where that atom is much the lighter. Reactants and products are each at their lowest found, and apart, from runs that aren't among those timed here. Atoms count as bonded within 1.22 times the sum of their covalent radii plus 0.1 Å, and hollows of different stacking aren't told apart.", "search": "The learned potential PET-MAD began 18 scans and 40 guesses with the bonds half made, and refined the lowest, which it also tried at 24 other places. Another learned potential climbed from 32 copies of the lowest tops. DFT tried 1 of the lowest paths, and a lower one may exist. Moves between sites and conformers are taken to be faster than the step. One calculator jumped between all these structures, which is the likely cause of any warning on its trajectory's energy.", "known_errors": ["Against 15 barriers of small molecules on Ru, Rh, Ir and NiAl, derived from measurements (three are those of functionals that match molecular beams, one of them RPBE), the mean absolute error was 0.41 eV (46% of the mean size) in rev-vdW-DF2, 0.50 (55%) in r²SCAN+rVV10, 0.35 (39%) in optB88-vdW and 0.16 (18%) in RPBE. On average rev-vdW-DF2 put the 7 from the gas 0.56 eV (77%) too low, the 5 splittings on the surface 0.29 eV (31%) too low and the 3 recombinations 0.28 eV (22%) too high. In rev-vdW-DF2, 29 differences between them of over 0.2 eV (0.87 on average) were 58% off, and 86% had the right sign. So rev-vdW-DF2 missed our pass mark (0.2 eV and 25%, with differences under 50% off and 85% right in sign). RPBE met it. Trends between faces are barely tested. No measured case had a halogen, a precursor or a large ligand, or was on Mo or a silicide.", "A random 162 steps were searched again on PET-MAD alone, about three times as hard and from another seed. In rev-vdW-DF2 its top was over 0.1 eV lower (about 14% of a typical barrier) in 24, and that much higher in 11. Only 10 of the lower ones were converged saddles that lead to the products, and those were at most 0.5 eV lower.", "As a test of the program alone, VASP made r²SCAN+rVV10 single points on the same structures for 1099 steps of smaller fragments without spin. Its barriers differed from our DFT code's by a mean 0.004 eV (0.6% of their mean size), and by at most 0.03."], "outcome": "The top is a saddle that was converged on DFT's forces, with a negative curvature along its mode. DFT relaxations from its two sides gave the structures before and after it. Those could stop at 0.05 eV/Å, so either may be a shelf and no true minimum.", "top_above_the_reactants_eV": {"rev-vdW-DF2": 0.66, "r²SCAN+rVV10": 0.81, "optB88-vdW": 0.65, "RPBE": 0.52, "range": "0.29 eV, 44% of their mean size (0.16 eV without RPBE)"}, "rates": {"about": "By transition-state theory, at kT/h over the highest in free energy of the top and the two sides, with no tunnelling, diffusion or count of equivalent paths. Where two fragments meet, a constant is per site, and is to be multiplied by both coverages. The adsorbate's atoms vibrate harmonically on a rigid slab, with imaginary modes and those under 50 cm⁻¹ raised to that, which understates the entropy of what is loosely bound.", "°C": [200, 300, 400], "forward": {"rev-vdW-DF2_zero_point_change_to_the_top_eV": -0.07, "rev-vdW-DF2_prefactor_over_the_top_at_300_°C_per_s": "3.5e+13", "log10_rate_constant_per_s": {"rev-vdW-DF2": [7.1, 8.3, 9.2], "r²SCAN+rVV10": [5.6, 7.1, 8.1], "optB88-vdW": [7.3, 8.5, 9.3], "RPBE": [8.6, 9.6, 10.2], "range": [3.0, 2.5, 2.1], "range_without_RPBE": [1.7, 1.4, 1.2]}}, "backward": {"rev-vdW-DF2_zero_point_change_to_the_top_eV": -0.01, "rev-vdW-DF2_prefactor_over_the_top_at_300_°C_per_s": "1.5e+12", "log10_rate_constant_per_s": {"rev-vdW-DF2": [7.2, 8.0, 8.7], "r²SCAN+rVV10": [6.1, 7.1, 7.9], "optB88-vdW": [6.9, 7.9, 8.5], "RPBE": [5.4, 6.6, 7.4], "range": [1.8, 1.4, 1.3], "range_without_RPBE": [1.1, 0.9, 0.8]}}}, "in_rev-vdW-DF2": {"apart": {"SiI2N(CH3)2*": "N to 1 Ti; Si to 2 Ti; I to 1 Ti", "N(CH3)2*": "N to 1 Ti", "SiI2*": "Si to 1 Si and 1 Ti; I to 1 Ti"}, "along_the_path": {"before": {"eV_against_the_top_on_the_structures_mesh": -0.68, "parting_N5–Si10_Å": 1.88, "bonded": "N to 1 Ti; Si to 2 Ti; I to 1 Ti"}, "top": {"eV_against_the_top_on_the_structures_mesh": 0.0, "parting_N5–Si10_Å": 3.46, "bonded": "N to 1 Ti; Si to 1 Si and 1 Ti; I to 1 Ti"}, "after": {"eV_against_the_top_on_the_structures_mesh": -0.72, "parting_N5–Si10_Å": 4.61, "bonded": "C to 1 Ti; N to 1 Ti; Si to 2 Si and 1 Ti; I to 1 Ti"}}, "at_the_top": {"bonds_to_the_slab_Å": {"N5–Ti(s)": [1.95], "Si10–Ti(s)": [2.46], "Si10–Si(s)": [2.57], "I12–Ti(s)": [2.81]}, "own_bonds_Å": {"C1–N5": 1.46, "N5–C6": 1.46, "Si10–I11": 2.5, "Si10–I12": 2.86}, "bader_charge_e": -0.89, "bader_charges_e": {"C1": 0.32, "N5": -1.1, "C6": 0.32, "Si10": 0.39, "I11": -0.44, "I12": -0.41}, "work_function_eV": {"clean": 4.38, "with_it": 4.53}, "d_band_centre_of_the_bonded_atoms_when_clean_eV": 1.04, "largest_move_of_a_slab_atom_Å": 0.25, "wavenumbers_cm-1": "28i 27 36 52 58 64 73 86 97 134 152 172 181 213 281 330 377 514 922 1021 1044 1093 1103 1207 1377 1400 1406 1422 1423 1440 2855 2865 2907 2915 2994 2996", "structure_Å": "C1 0.00 0.00 2.94; H2 -0.01 -0.55 3.90; H3 0.11 1.08 3.16; H4 -0.97 -0.16 2.45; N5 1.10 -0.46 2.10; C6 2.34 -0.39 2.85; H7 2.26 -0.98 3.79; H8 3.19 -0.79 2.28; H9 2.57 0.66 3.13; Si10 1.08 -3.90 1.72; I11 1.89 -4.86 3.89; I12 -1.61 -3.47 2.58; Ti(s) 1.01 -0.80 0.18; Ti(s) 1.90 -3.79 -0.59; Si(s) -0.22 -5.18 -0.08; Ti(s) -2.65 -4.02 0.03"}}, "notes": ["Past the top further bonds part, to give N(CH3)2* + SiI* + I*, so the path doesn't end at the equation's products, and any backward rate follows only from detailed balance."], "run_times": ["a search for a fragment's poses with the learned potential PET-MAD (84 atoms): 668 s on 16 vCPUs (Intel Xeon).", "a search for a step's saddles with the learned potential PET-MAD (84 atoms): 1,746 s on 16 vCPUs (Intel Xeon).", "rev-vdW-DF2 search for a saddle and its ends in our DFT code, with the learned potential PET-MAD choosing the steps, 2 runs (84 atoms): 388 to 425 s each on 16 vCPUs (AMD EPYC).", "rev-vdW-DF2 relaxation of a slab in our DFT code (72 atoms): 31 s on 16 vCPUs (AMD EPYC).", "rev-vdW-DF2 single point on a slab in our DFT code, with a search for lower electronic states, 3 runs (72 to 84 atoms): 14 to 344 s each on 16 vCPUs (AMD EPYC).", "r²SCAN+rVV10 single point on a slab in our DFT code, with a search for lower electronic states, 2 runs (72 to 84 atoms): 104 to 109 s each on 16 vCPUs (AMD EPYC).", "optB88-vdW single point on a slab in our DFT code, with a search for lower electronic states, 2 runs (72 to 84 atoms): 31 to 89 s each on 16 vCPUs (AMD EPYC, Intel Xeon).", "RPBE single point on a slab in our DFT code, with a search for lower electronic states, 2 runs (72 to 84 atoms): 30 to 40 s each on 16 vCPUs (Intel Xeon).", "searches for saddles and their ends with a learned potential, and not DFT (84 atoms): 29 s on one shared H100.", "rev-vdW-DF2 force constants of an adsorbate by finite differences in our DFT code, 2 runs (84 atoms): 405 to 747 s each on 16 vCPUs (AMD EPYC, Intel Xeon)."]}